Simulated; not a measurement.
{"formula": "Tl2Pb2IrO6", "space_group": "P-1", "property": "magnetic ground state among collinear orders", "method": {"name": "r²SCAN", "program": "dft", "known_error": "On oxides and halides that come out as metals without a U in our tests, it told rightly whether a magnet has a net moment or is an antiferromagnet in 25 of 44, and gave moments to 32 of 38 that have no magnetic order. Its competing phases and elements may have used any of our builds. Put on one zero, their energies agreed within 0.13 meV per atom in nine of ten, but about one magnetic run in fifty ended in another state."}, "notes": ["The moments are spins alone, and a site's is that within a sphere whose radius is about 0.4 of its atom's shortest bond. That holds only a third to three quarters of a 4d or 5d ion's spin.", "A label such as O1 counts that element's sites, in the structure's order.", "The values with spin–orbit coupling rest on a further run, with no atom moved and the spins started along c. All the others leave it out.", "The ground state's two gaps alone don't show whether spin–orbit coupling has inverted the bands.", "Without a U, r²SCAN can turn an insulating oxide or halide with moments into a metal.", "The magnetic orders were compared without spin–orbit coupling, which is strong on Ir, and can change which is lowest.", "r²SCAN can give a metal moments that are too large, or that the real one lacks, and can choose the wrong order."], "caution": "Some of these results are doubtful; see the notes after them.", "structure": {"cell": {"a": 5.587, "b": 6.26, "c": 6.414, "alpha": 95.84, "beta": 113.64, "gamma": 97.83}, "sites": [["Tl", "2i", 0.3492, 0.5668, 0.1991], ["Pb", "2i", 0.3247, 0.864, 0.6876], ["Ir", "1a", 0, 0, 0], ["O", "2i", 0.05, 0.7163, 0.8892], ["O", "2i", 0.2613, 0.9843, 0.3015], ["O", "2i", 0.297, 0.1394, 0.9375]], "relaxed_in": "r²SCAN", "starting_structure": "a calculated one from the Alexandria database"}, "values": {"magnetic_order": "antiferromagnetic", "kind_of_order_is_decided_in_this_method": true, "net_moment_μB_per_formula_unit": 0.0, "site_moments_μB": {"Ir": [0.9, -0.9], "O1": [0.16, -0.16], "O3": [0.09, -0.09], "O2": [0.15, -0.15]}, "with_spin_orbit": {"sizes_of_spin_moments_μB": {"Ir": 0.74, "O": 0.11}}, "without_it_on_the_same_k_points": {"sizes_of_spin_moments_μB": {"Ir": 0.9, "O": 0.13}}, "list_of_orders": [{"order": "the ground state's order (spins opposed in none of the Ir–Ir pairs at 5.59 Å, all at 6.26 Å and all at 6.41 Å)", "energy_meV_per_magnetic_atom": -126}, {"order": "spins opposed in all of the Ir–Ir pairs at 5.59 Å, all at 6.26 Å and none at 6.41 Å", "energy_meV_per_magnetic_atom": -108}, {"order": "spins opposed in all of the Ir–Ir pairs at 5.59 Å, none at 6.26 Å and none at 6.41 Å", "energy_meV_per_magnetic_atom": -93}, {"order": "spins opposed in all of the Ir–Ir pairs at 5.59 Å, all at 6.26 Å and all at 6.41 Å", "energy_meV_per_magnetic_atom": -92}, {"order": "parallel spins", "energy_meV_per_magnetic_atom": 0}]}, "ground_state": {"method": "r²SCAN", "program": "dft", "energy_above_hull_meV_per_atom": 92}, "notes_on_the_results": {"notes": ["By their coarse meshes of k-points, the list's energies can be several meV off.", "The crystal's relaxation began in space group C2/m with 11 atoms in the primitive cell, and didn't keep that symmetry.", "Spins are parallel out to 5.59 Å, and opposed in all of the Ir–Ir pairs at 6.26 Å and in all at 6.41 Å. The spins form alternating (0 1 −1) layers, 4.6 Å apart.", "This is the lowest state found from 26 collinear starts. The list's distances and energies, per Ir, are from rougher runs with fewer k-points, on one structure close to the final one. With the two compared states relaxed and with the full k-points, this state lies 152 meV per Ir below the state without moments. The list leaves out further states, from −90 up.", "The state without moments gains 46 meV per Ir by a distortion that changes the crystal's symmetry, to which an opposed order led, and the comparison allows for that."]}}